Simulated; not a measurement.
{"series": "SiCl2CH2CHCH2*, on the clean faces of conductors", "what_changes": "the face", "about": "These values are gathered from the members' own records, and the series may have further members that aren't given here. A pair of members is compared in the methods that have both. The methods disagree on it if two put it in opposite orders, each by more than any stated margin, and it's otherwise too close to tell if one is within that margin. Signs are counted likewise. A percentage is null where the mean size is within the margin. Agreement between methods doesn't show that they're right.", "quantities": [{"quantity": "the energy of 3 CH4(g) + SiH4(g) + 2 HCl(g) → SiCl2CH2CHCH2* + 6.5 H2(g), in eV", "methods_and_checks": ["Plane-wave PAW DFT. rev-vdW-DF2 made the structures and vibrations, from starts that learned potentials proposed, and r²SCAN+rVV10, optB88-vdW and RPBE are single points on those structures. optB88-vdW is close kin to rev-vdW-DF2, so their agreement shows little, and RPBE has no dispersion, so it binds large fragments too weakly. A star marks what is adsorbed. Each fragment is alone in its cell on a clean face, where a film that grows is crowded and rough. Energies are electronic, with no zero-point energy unless they say so. Against 9 binding energies of H, O and small molecules on Ru, Rh and Ir, derived from measurements, the mean absolute error was 0.33 eV (29% of the mean size) in rev-vdW-DF2, 0.49 (43%) in r²SCAN+rVV10, 0.33 (29%) in optB88-vdW and 0.29 (25%) in RPBE. In rev-vdW-DF2, all of them were too strong. RPBE's error is mostly that of NH₃ and two alkanes, which it binds too weakly or not at all. In rev-vdW-DF2, 7 differences between them of over 0.2 eV (0.61 on average) were 25% off, and 100% had the right sign. So rev-vdW-DF2 missed our pass mark (0.2 eV and 25%, with differences under 50% off and 85% right in sign). Trends between faces are barely tested. No measured case had a halogen, a precursor or a large ligand, or was on Mo or a compound."], "members": [{"member": "CoSi(100)", "rev-vdW-DF2": -1.1, "r²SCAN+rVV10": -1.01, "optB88-vdW": -1.18, "RPBE": 0.8}, {"member": "CoSi₂(110)", "rev-vdW-DF2": -0.84, "r²SCAN+rVV10": -0.78, "optB88-vdW": -0.94, "RPBE": 1.12}, {"member": "CoSi₂(111)", "rev-vdW-DF2": -0.24, "r²SCAN+rVV10": -0.34, "optB88-vdW": -0.14, "RPBE": 1.73}, {"member": "IrSi(011)", "note": "In DFT 2 of its 5 starts didn't stay whole, and the lowest of those became SiClCH2CHCH2* + Cl*, so this minimum may be a high and short-lived one, whose energy is no guide to how strongly the face binds it.", "rev-vdW-DF2": -1.07, "r²SCAN+rVV10": -1.15, "optB88-vdW": -1.07, "RPBE": 0.89}, {"member": "MnP-type RhSi(011)", "note": "In DFT 3 of its 5 starts didn't stay whole, and the lowest of those became SiClCH2CHCH2* + Cl*, so this minimum may be a high and short-lived one, whose energy is no guide to how strongly the face binds it.", "rev-vdW-DF2": -0.63, "r²SCAN+rVV10": -0.55, "optB88-vdW": -0.62, "RPBE": 1.47}, {"member": "NiSi(010)", "rev-vdW-DF2": -1.39, "r²SCAN+rVV10": -1.59, "optB88-vdW": -1.44, "RPBE": 0.67}, {"member": "NiSi(111)", "rev-vdW-DF2": -1.01, "r²SCAN+rVV10": -0.97, "optB88-vdW": -1.06, "RPBE": 0.9}, {"member": "NiSi₂(111)", "rev-vdW-DF2": -0.29, "r²SCAN+rVV10": -0.2, "optB88-vdW": -0.45, "RPBE": 1.48}, {"member": "PtSi(011)", "rev-vdW-DF2": -0.86, "r²SCAN+rVV10": -0.91, "optB88-vdW": -0.88, "RPBE": 1.04}, {"member": "δ-Ni₂Si(100)", "rev-vdW-DF2": -1.25, "r²SCAN+rVV10": -1.26, "optB88-vdW": -1.25, "RPBE": 0.69}], "agreement": {"margin": 0.05, "all methods but RPBE": {"on_each_member's_sign": {"agree": 10, "disagree": 0}, "on_each_pair's_order": {"agree": 40, "disagree": 3, "too_close_to_tell": 2}}, "all methods": {"on_each_member's_sign": {"agree": 0, "disagree": 10}, "on_each_pair's_order": {"agree": 38, "disagree": 3, "too_close_to_tell": 4}}, "r²SCAN+rVV10 against rev-vdW-DF2": {"on_each_member's_sign": {"agree": 10, "disagree": 0}, "on_each_pair's_order": {"agree": 41, "disagree": 0, "too_close_to_tell": 4}, "mean_difference": -0.008, "mean_absolute_difference_as_percent_of_the_mean_size": 9.2, "mean_absolute_difference_in_changes_between_members_as_percent_of_their_mean_size": 25.3}, "optB88-vdW against rev-vdW-DF2": {"on_each_member's_sign": {"agree": 10, "disagree": 0}, "on_each_pair's_order": {"agree": 41, "disagree": 0, "too_close_to_tell": 4}, "mean_difference": -0.035, "mean_absolute_difference_as_percent_of_the_mean_size": 6.6, "mean_absolute_difference_in_changes_between_members_as_percent_of_their_mean_size": 18.2}, "RPBE against rev-vdW-DF2": {"on_each_member's_sign": {"agree": 0, "disagree": 10}, "on_each_pair's_order": {"agree": 39, "disagree": 0, "too_close_to_tell": 6}, "mean_difference": 1.95, "mean_absolute_difference_as_percent_of_the_mean_size": 224.3, "mean_absolute_difference_in_changes_between_members_as_percent_of_their_mean_size": 22.8}}}]}